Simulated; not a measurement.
{"formula": "Ca3Ni2Zn3", "space_group": "Pnma", "property": "orbital make-up of the electronic states", "method": {"name": "r²SCAN, with Löwdin's projections of the states", "program": "our DFT code", "known_error": "In our tests on 61 crystals, our DFT code and VASP agreed within 0.05 eV on a centre and 1 point on a share nine times in ten, but another choice of orbitals often changes a share by 10 to 60% of itself, and typically moves a centre by 0.1 eV, or by 0.3 for an early metal's d and 0.7 for a metal's p."}, "notes": ["Our DFT code projects the states on free atoms' orbitals, made orthogonal by Löwdin's method, and our own script averages over energy, so counts and shares are approximate.", "A shell's centre is the mean energy of the middle 80% of its filled states, over all its element's atoms, and its marks are the means around their 10% and 90% points. Its count includes its share of the bonds, so a formally empty shell has one too.", "In our tests against measurement (in arXiv:1505.05245 and arXiv:2007.11150), r²SCAN put the d states of Zn and Cd 1.6 to 3.2 eV too high.", "Energies are from the Fermi level, and states are counted down to −12 eV, or −17 for Zn 3d. A shell may have gaps between its marks, so its centre is a mean and needn't be a level. Weight in a distant band can pull a mark far out, and the centre too.", "Densities of states are of both spins, and are converged to about 5%, except beside narrow peaks and in dips. Those at the Fermi level are averaged over about 0.1 eV, so beside a steep edge they take in its tail.", "The empty d shell of Ca is projected on for the shares, and not for the counts.", "The d shell of Ca is wide enough to take in part of the neighbours' states, so its weight at the Fermi level can be too high."], "caution": "Some of these results are doubtful; see the notes after them.", "structure": {"cell": {"a": 7.743, "b": 14.821, "c": 5.659}, "sites": [["Ca", "4c", 0.1839, 0.25, 0.1188], ["Ca", "8d", 0.0404, 0.1067, 0.6166], ["Ni", "8d", 0.1205, 0.6019, 0.8866], ["Zn", "4c", 0.3377, 0.25, 0.5823], ["Zn", "8d", 0.1699, 0.0377, 0.1111]], "relaxed_in": "r²SCAN", "starting_structure": "a calculated one from the Alexandria database"}, "values": {"filled_shells": {"Ni 3d": {"electrons_per_atom": 9.1, "centre_eV": -1.51, "lower_mark_eV": -2.2, "upper_mark_eV": -1.0}, "Zn 3d": {"electrons_per_atom": 10.0, "centre_eV": -7.24, "lower_mark_eV": -7.4, "upper_mark_eV": -7.1}}, "states_at_the_fermi_level_per_eV_per_atom": 0.47, "mean_states_per_eV_per_atom_in_ranges_from_the_fermi_level": {"−1.5 to 0 eV": 1.12, "−0.3 to 0 eV": 0.56, "0 to 0.3 eV": 0.46, "0 to 1.5 eV": 0.6}, "shares_at_the_fermi_level_percent": {"Ca 3d": 31, "Ni 3d": 20, "Zn 3d": 1, "the rest": 48}, "states_at_the_fermi_level_per_eV_per_atom_of_its_element": {"Ca 3d": 0.39, "Ni 3d": 0.38, "Zn 3d": 0.006}}, "ground_state": {"method": "r²SCAN", "program": "our DFT code", "energy_above_hull_meV_per_atom": 2, "magnetic_order": "none"}, "notes_on_the_results": {"notes": ["Within 1.5 eV of the Fermi level the density of states, per eV and atom and averaged over about 0.1 eV, is highest (3.04) at −1.40 eV. It stays above half of that from −1.83 to −1.12 eV, which reaches beyond those 1.5 eV. Within 1.5 eV of the Fermi level it is lowest (0.43) at +0.10 eV.", "The rest of the states lies in shells that aren't named, such as most elements' outer s, or in no orbital, as between the atoms. At the Fermi level it is so large that the named shells are a poor description. Most metals' empty p shells aren't projected on, so their neighbours' counts and shares take in part of that weight."]}, "run_times": {"this_property": ["Our DFT code, r²SCAN single point with density of states, 2 runs (32 atoms, 105 k-points, 540-point k-mesh for the density of states): 4.0 to 4.5 min each on 16 vCPUs (Intel Xeon).", "Of these, the runs added for the analysis of the shells (methods run: r²SCAN) used 65 vCPU-minutes.", "Of these, the runs added for the analysis of the Fermi level (methods run: r²SCAN) used 73 vCPU-minutes.", "A calculation may also rest on runs that weren't added for it."]}}